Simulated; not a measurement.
{"series": "on β-Si₃N₄(0001) with 6.0 NH₂ and 6.0 NH per nm²: a precursor of Co binds at N–H and loses Cp as CpH", "what_changes": "the rest of the precursor", "about": "These values are gathered from the members' own records, and the series may have further members that aren't given here. A pair of members is compared in the methods that have both. The methods disagree on it if two put it in opposite orders, each by more than any stated margin, and it's otherwise too close to tell if one is within that margin. Signs are counted likewise. A percentage is null where the mean size is within the margin. Agreement between methods doesn't show that they're right.", "quantities": [{"quantity": "the barrier from the lowest earlier minimum on the surface to the saddle, in eV", "methods_and_checks": ["Plane-wave PAW DFT on slabs in the DFT code, with no zero-point terms. A learned potential proposed the structures, r²SCAN+rVV10 converged them, and any other method is a single point on those. This sort of step missed our check against measurements. Against 4 measured apparent activation energies, of silanes with silica's OH and of water with Al–CH₃, with zero-point terms added, r²SCAN+rVV10 was off by 0.27 eV on average (31% of their mean size), and too low in 2. On the same structures the error was 0.26 eV (30%) in HSE06-D3(BJ), 0.28 eV (33%) in rev-vdW-DF2, 0.48 eV (56%) in RPBE. Of 5 differences over 0.3 eV between those cases, r²SCAN+rVV10 had the right sign in 3, and was off by 0.45 eV (55%) on average. One reference was measured in supercritical CO₂, and one is our slope through two measured rates. No barrier of a metal precursor, or on a nitride, was checked. As a rough test of energies, one molecule's ligand exchanges in r²SCAN+rVV10 released this share of a whole cycle's measured heat, which includes the film's condensation: 72% for Al₂O₃. RPBE has no dispersion term, so can put a state that dispersion binds, as it does a large adsorbed molecule, far too high. The methods' agreement is therefore also counted without it. A value “on a cluster” is a hybrid's on the slab, corrected to the named method on a cluster that is cut from it, and so isn't independent of that hybrid's."], "members": [{"member": "CoCp(CO)₂", "note": "Its own record lists a doubt. Its largest rise ends at a product far above its lowest.", "r²SCAN+rVV10": 2.16, "HSE06-D3(BJ)": 2.33, "rev-vdW-DF2": 2.05, "RPBE": 2.59, "ωB97M-V on a cluster": 2.59}, {"member": "CoCp₂", "note": "Its own record lists a doubt.", "r²SCAN+rVV10": 1.98, "HSE06-D3(BJ)": 2.05, "rev-vdW-DF2": 2.0, "RPBE": 2.67, "ωB97M-V on a cluster": 2.24}], "agreement": {"margin": 0.03, "all methods but RPBE and ωB97M-V on a cluster": {"on_each_member's_sign": {"agree": 2, "disagree": 0}, "on_each_pair's_order": {"agree": 1, "disagree": 0}}, "all methods": {"on_each_member's_sign": {"agree": 2, "disagree": 0}, "on_each_pair's_order": {"agree": 0, "disagree": 1}}, "HSE06-D3(BJ) against r²SCAN+rVV10": {"on_each_member's_sign": {"agree": 2, "disagree": 0}, "on_each_pair's_order": {"agree": 1, "disagree": 0}, "mean_difference": 0.12, "mean_absolute_difference_as_percent_of_the_mean_size": 5.8, "mean_absolute_difference_in_changes_between_members_as_percent_of_their_mean_size": 55.6}, "rev-vdW-DF2 against r²SCAN+rVV10": {"on_each_member's_sign": {"agree": 2, "disagree": 0}, "on_each_pair's_order": {"agree": 1, "disagree": 0}, "mean_difference": -0.045, "mean_absolute_difference_as_percent_of_the_mean_size": 3.1, "mean_absolute_difference_in_changes_between_members_as_percent_of_their_mean_size": 72.2}, "RPBE against r²SCAN+rVV10": {"on_each_member's_sign": {"agree": 2, "disagree": 0}, "on_each_pair's_order": {"agree": 0, "disagree": 1}, "mean_difference": 0.56, "mean_absolute_difference_as_percent_of_the_mean_size": 27.1, "mean_absolute_difference_in_changes_between_members_as_percent_of_their_mean_size": 144.4}, "ωB97M-V on a cluster against r²SCAN+rVV10": {"on_each_member's_sign": {"agree": 2, "disagree": 0}, "on_each_pair's_order": {"agree": 1, "disagree": 0}, "mean_difference": 0.345, "mean_absolute_difference_as_percent_of_the_mean_size": 16.7, "mean_absolute_difference_in_changes_between_members_as_percent_of_their_mean_size": 94.4}}}, {"quantity": "the largest rise on the whole way from the reactants to the products, any desorption included, in eV", "methods_and_checks": ["Plane-wave PAW DFT on slabs in the DFT code, with no zero-point terms. A learned potential proposed the structures, r²SCAN+rVV10 converged them, and any other method is a single point on those. This sort of step missed our check against measurements. Against 4 measured apparent activation energies, of silanes with silica's OH and of water with Al–CH₃, with zero-point terms added, r²SCAN+rVV10 was off by 0.27 eV on average (31% of their mean size), and too low in 2. On the same structures the error was 0.26 eV (30%) in HSE06-D3(BJ), 0.28 eV (33%) in rev-vdW-DF2, 0.48 eV (56%) in RPBE. Of 5 differences over 0.3 eV between those cases, r²SCAN+rVV10 had the right sign in 3, and was off by 0.45 eV (55%) on average. One reference was measured in supercritical CO₂, and one is our slope through two measured rates. No barrier of a metal precursor, or on a nitride, was checked. As a rough test of energies, one molecule's ligand exchanges in r²SCAN+rVV10 released this share of a whole cycle's measured heat, which includes the film's condensation: 72% for Al₂O₃. RPBE has no dispersion term, so can put a state that dispersion binds, as it does a large adsorbed molecule, far too high. The methods' agreement is therefore also counted without it. A value “on a cluster” is a hybrid's on the slab, corrected to the named method on a cluster that is cut from it, and so isn't independent of that hybrid's."], "members": [{"member": "CoCp(CO)₂", "note": "Its own record lists a doubt. Its largest rise ends at a product far above its lowest.", "r²SCAN+rVV10": 2.32, "HSE06-D3(BJ)": 2.33, "rev-vdW-DF2": 2.05, "RPBE": 2.83, "ωB97M-V on a cluster": 2.59}, {"member": "CoCp₂", "note": "Its own record lists a doubt.", "r²SCAN+rVV10": 1.98, "HSE06-D3(BJ)": 2.05, "rev-vdW-DF2": 2.14, "RPBE": 2.97, "ωB97M-V on a cluster": 2.24}], "agreement": {"margin": 0.03, "all methods but RPBE and ωB97M-V on a cluster": {"on_each_member's_sign": {"agree": 2, "disagree": 0}, "on_each_pair's_order": {"agree": 0, "disagree": 1}}, "all methods": {"on_each_member's_sign": {"agree": 2, "disagree": 0}, "on_each_pair's_order": {"agree": 0, "disagree": 1}}, "HSE06-D3(BJ) against r²SCAN+rVV10": {"on_each_member's_sign": {"agree": 2, "disagree": 0}, "on_each_pair's_order": {"agree": 1, "disagree": 0}, "mean_difference": 0.04, "mean_absolute_difference_as_percent_of_the_mean_size": 1.9, "mean_absolute_difference_in_changes_between_members_as_percent_of_their_mean_size": 17.6}, "rev-vdW-DF2 against r²SCAN+rVV10": {"on_each_member's_sign": {"agree": 2, "disagree": 0}, "on_each_pair's_order": {"agree": 0, "disagree": 1}, "mean_difference": -0.055, "mean_absolute_difference_as_percent_of_the_mean_size": 10.0, "mean_absolute_difference_in_changes_between_members_as_percent_of_their_mean_size": 126.5}, "RPBE against r²SCAN+rVV10": {"on_each_member's_sign": {"agree": 2, "disagree": 0}, "on_each_pair's_order": {"agree": 0, "disagree": 1}, "mean_difference": 0.75, "mean_absolute_difference_as_percent_of_the_mean_size": 34.9, "mean_absolute_difference_in_changes_between_members_as_percent_of_their_mean_size": 141.2}, "ωB97M-V on a cluster against r²SCAN+rVV10": {"on_each_member's_sign": {"agree": 2, "disagree": 0}, "on_each_pair's_order": {"agree": 1, "disagree": 0}, "mean_difference": 0.265, "mean_absolute_difference_as_percent_of_the_mean_size": 12.3, "mean_absolute_difference_in_changes_between_members_as_percent_of_their_mean_size": 2.9}}}, {"quantity": "the saddle's energy from the gas, in eV", "methods_and_checks": ["Plane-wave PAW DFT on slabs in the DFT code, with no zero-point terms. A learned potential proposed the structures, r²SCAN+rVV10 converged them, and any other method is a single point on those. This sort of step missed our check against measurements. Against 4 measured apparent activation energies, of silanes with silica's OH and of water with Al–CH₃, with zero-point terms added, r²SCAN+rVV10 was off by 0.27 eV on average (31% of their mean size), and too low in 2. On the same structures the error was 0.26 eV (30%) in HSE06-D3(BJ), 0.28 eV (33%) in rev-vdW-DF2, 0.48 eV (56%) in RPBE. Of 5 differences over 0.3 eV between those cases, r²SCAN+rVV10 had the right sign in 3, and was off by 0.45 eV (55%) on average. One reference was measured in supercritical CO₂, and one is our slope through two measured rates. No barrier of a metal precursor, or on a nitride, was checked. As a rough test of energies, one molecule's ligand exchanges in r²SCAN+rVV10 released this share of a whole cycle's measured heat, which includes the film's condensation: 72% for Al₂O₃. RPBE has no dispersion term, so can put a state that dispersion binds, as it does a large adsorbed molecule, far too high. The methods' agreement is therefore also counted without it. A value “on a cluster” is a hybrid's on the slab, corrected to the named method on a cluster that is cut from it, and so isn't independent of that hybrid's."], "members": [{"member": "CoCp(CO)₂", "note": "Its own record lists a doubt. Its largest rise ends at a product far above its lowest.", "r²SCAN+rVV10": 1.59, "HSE06-D3(BJ)": 1.75, "rev-vdW-DF2": 1.58, "RPBE": 2.83, "ωB97M-V on a cluster": 2.04}, {"member": "CoCp₂", "note": "Its own record lists a doubt.", "r²SCAN+rVV10": 1.44, "HSE06-D3(BJ)": 1.48, "rev-vdW-DF2": 1.54, "RPBE": 2.97, "ωB97M-V on a cluster": 1.68}], "agreement": {"margin": 0.03, "all methods but RPBE and ωB97M-V on a cluster": {"on_each_member's_sign": {"agree": 2, "disagree": 0}, "on_each_pair's_order": {"agree": 1, "disagree": 0}}, "all methods": {"on_each_member's_sign": {"agree": 2, "disagree": 0}, "on_each_pair's_order": {"agree": 0, "disagree": 1}}, "HSE06-D3(BJ) against r²SCAN+rVV10": {"on_each_member's_sign": {"agree": 2, "disagree": 0}, "on_each_pair's_order": {"agree": 1, "disagree": 0}, "mean_difference": 0.1, "mean_absolute_difference_as_percent_of_the_mean_size": 6.6, "mean_absolute_difference_in_changes_between_members_as_percent_of_their_mean_size": 80.0}, "rev-vdW-DF2 against r²SCAN+rVV10": {"on_each_member's_sign": {"agree": 2, "disagree": 0}, "on_each_pair's_order": {"agree": 1, "disagree": 0}, "mean_difference": 0.045, "mean_absolute_difference_as_percent_of_the_mean_size": 3.6, "mean_absolute_difference_in_changes_between_members_as_percent_of_their_mean_size": 73.3}, "RPBE against r²SCAN+rVV10": {"on_each_member's_sign": {"agree": 2, "disagree": 0}, "on_each_pair's_order": {"agree": 0, "disagree": 1}, "mean_difference": 1.39, "mean_absolute_difference_as_percent_of_the_mean_size": 91.4, "mean_absolute_difference_in_changes_between_members_as_percent_of_their_mean_size": 193.3}, "ωB97M-V on a cluster against r²SCAN+rVV10": {"on_each_member's_sign": {"agree": 2, "disagree": 0}, "on_each_pair's_order": {"agree": 1, "disagree": 0}, "mean_difference": 0.345, "mean_absolute_difference_as_percent_of_the_mean_size": 22.8, "mean_absolute_difference_in_changes_between_members_as_percent_of_their_mean_size": 140.0}}}, {"quantity": "the adsorption energy, in eV", "methods_and_checks": ["Plane-wave PAW DFT on slabs in the DFT code, with no zero-point terms. A learned potential proposed the structures, r²SCAN+rVV10 converged them, and any other method is a single point on those. This sort of step missed our check against measurements. Against 4 measured apparent activation energies, of silanes with silica's OH and of water with Al–CH₃, with zero-point terms added, r²SCAN+rVV10 was off by 0.27 eV on average (31% of their mean size), and too low in 2. On the same structures the error was 0.26 eV (30%) in HSE06-D3(BJ), 0.28 eV (33%) in rev-vdW-DF2, 0.48 eV (56%) in RPBE. Of 5 differences over 0.3 eV between those cases, r²SCAN+rVV10 had the right sign in 3, and was off by 0.45 eV (55%) on average. One reference was measured in supercritical CO₂, and one is our slope through two measured rates. No barrier of a metal precursor, or on a nitride, was checked. As a rough test of energies, one molecule's ligand exchanges in r²SCAN+rVV10 released this share of a whole cycle's measured heat, which includes the film's condensation: 72% for Al₂O₃. RPBE has no dispersion term, so can put a state that dispersion binds, as it does a large adsorbed molecule, far too high. The methods' agreement is therefore also counted without it. A value “on a cluster” is a hybrid's on the slab, corrected to the named method on a cluster that is cut from it, and so isn't independent of that hybrid's."], "members": [{"member": "CoCp(CO)₂", "note": "Its own record lists a doubt. Its largest rise ends at a product far above its lowest.", "r²SCAN+rVV10": -0.57, "HSE06-D3(BJ)": -0.58, "rev-vdW-DF2": -0.47, "RPBE": 0.24, "ωB97M-V on a cluster": -0.55}, {"member": "CoCp₂", "note": "Its own record lists a doubt.", "r²SCAN+rVV10": -0.54, "HSE06-D3(BJ)": -0.57, "rev-vdW-DF2": -0.46, "RPBE": 0.3, "ωB97M-V on a cluster": -0.56}], "agreement": {"margin": 0.03, "all methods but RPBE and ωB97M-V on a cluster": {"on_each_member's_sign": {"agree": 2, "disagree": 0}, "on_each_pair's_order": {"agree": 0, "disagree": 0, "too_close_to_tell": 1}}, "all methods": {"on_each_member's_sign": {"agree": 0, "disagree": 2}, "on_each_pair's_order": {"agree": 0, "disagree": 0, "too_close_to_tell": 1}}, "HSE06-D3(BJ) against r²SCAN+rVV10": {"on_each_member's_sign": {"agree": 2, "disagree": 0}, "on_each_pair's_order": {"agree": 0, "disagree": 0, "too_close_to_tell": 1}, "mean_difference": -0.02, "mean_absolute_difference_as_percent_of_the_mean_size": 3.6, "mean_absolute_difference_in_changes_between_members_as_percent_of_their_mean_size": null}, "rev-vdW-DF2 against r²SCAN+rVV10": {"on_each_member's_sign": {"agree": 2, "disagree": 0}, "on_each_pair's_order": {"agree": 0, "disagree": 0, "too_close_to_tell": 1}, "mean_difference": 0.09, "mean_absolute_difference_as_percent_of_the_mean_size": 16.2, "mean_absolute_difference_in_changes_between_members_as_percent_of_their_mean_size": null}, "RPBE against r²SCAN+rVV10": {"on_each_member's_sign": {"agree": 0, "disagree": 2}, "on_each_pair's_order": {"agree": 0, "disagree": 0, "too_close_to_tell": 1}, "mean_difference": 0.825, "mean_absolute_difference_as_percent_of_the_mean_size": 148.6, "mean_absolute_difference_in_changes_between_members_as_percent_of_their_mean_size": null}, "ωB97M-V on a cluster against r²SCAN+rVV10": {"on_each_member's_sign": {"agree": 2, "disagree": 0}, "on_each_pair's_order": {"agree": 0, "disagree": 0, "too_close_to_tell": 1}, "mean_difference": 0.0, "mean_absolute_difference_as_percent_of_the_mean_size": 3.6, "mean_absolute_difference_in_changes_between_members_as_percent_of_their_mean_size": null}}}, {"quantity": "the reaction energy, in eV", "methods_and_checks": ["Plane-wave PAW DFT on slabs in the DFT code, with no zero-point terms. A learned potential proposed the structures, r²SCAN+rVV10 converged them, and any other method is a single point on those. This sort of step missed our check against measurements. Against 4 measured apparent activation energies, of silanes with silica's OH and of water with Al–CH₃, with zero-point terms added, r²SCAN+rVV10 was off by 0.27 eV on average (31% of their mean size), and too low in 2. On the same structures the error was 0.26 eV (30%) in HSE06-D3(BJ), 0.28 eV (33%) in rev-vdW-DF2, 0.48 eV (56%) in RPBE. Of 5 differences over 0.3 eV between those cases, r²SCAN+rVV10 had the right sign in 3, and was off by 0.45 eV (55%) on average. One reference was measured in supercritical CO₂, and one is our slope through two measured rates. No barrier of a metal precursor, or on a nitride, was checked. As a rough test of energies, one molecule's ligand exchanges in r²SCAN+rVV10 released this share of a whole cycle's measured heat, which includes the film's condensation: 72% for Al₂O₃. RPBE has no dispersion term, so can put a state that dispersion binds, as it does a large adsorbed molecule, far too high. The methods' agreement is therefore also counted without it. A value “on a cluster” is a hybrid's on the slab, corrected to the named method on a cluster that is cut from it, and so isn't independent of that hybrid's."], "members": [{"member": "CoCp(CO)₂", "note": "Its own record lists a doubt. In RPBE another of its products lies lower. Its largest rise ends at a product far above its lowest.", "r²SCAN+rVV10": 1.0, "HSE06-D3(BJ)": 0.62, "rev-vdW-DF2": 1.52, "RPBE": 1.86}, {"member": "CoCp₂", "note": "Its own record lists a doubt. In RPBE another of its products lies lower.", "r²SCAN+rVV10": 0.93, "HSE06-D3(BJ)": 0.26, "rev-vdW-DF2": 1.54, "RPBE": 1.83}], "agreement": {"margin": 0.03, "all methods but RPBE": {"on_each_member's_sign": {"agree": 2, "disagree": 0}, "on_each_pair's_order": {"agree": 0, "disagree": 0, "too_close_to_tell": 1}}, "all methods": {"on_each_member's_sign": {"agree": 2, "disagree": 0}, "on_each_pair's_order": {"agree": 0, "disagree": 0, "too_close_to_tell": 1}}, "HSE06-D3(BJ) against r²SCAN+rVV10": {"on_each_member's_sign": {"agree": 2, "disagree": 0}, "on_each_pair's_order": {"agree": 1, "disagree": 0}, "mean_difference": -0.525, "mean_absolute_difference_as_percent_of_the_mean_size": 54.4, "mean_absolute_difference_in_changes_between_members_as_percent_of_their_mean_size": 414.3}, "rev-vdW-DF2 against r²SCAN+rVV10": {"on_each_member's_sign": {"agree": 2, "disagree": 0}, "on_each_pair's_order": {"agree": 0, "disagree": 0, "too_close_to_tell": 1}, "mean_difference": 0.565, "mean_absolute_difference_as_percent_of_the_mean_size": 58.5, "mean_absolute_difference_in_changes_between_members_as_percent_of_their_mean_size": 128.6}, "RPBE against r²SCAN+rVV10": {"on_each_member's_sign": {"agree": 2, "disagree": 0}, "on_each_pair's_order": {"agree": 0, "disagree": 0, "too_close_to_tell": 1}, "mean_difference": 0.88, "mean_absolute_difference_as_percent_of_the_mean_size": 91.2, "mean_absolute_difference_in_changes_between_members_as_percent_of_their_mean_size": 57.1}}}]}